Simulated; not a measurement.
{"formula": "Sr2Pd4SnSi3", "space_group": "P-4m2", "property": "orbital make-up of the electronic states", "method": {"name": "r²SCAN, with Löwdin's projections of the states", "program": "our DFT code", "known_error": "In our tests on 61 crystals, our DFT code and VASP agreed within 0.05 eV on a centre and 1 point on a share nine times in ten, but another choice of orbitals often changes a share by 10 to 60% of itself, and typically moves a centre by 0.1 eV, or by 0.3 for an early metal's d and 0.7 for a metal's p."}, "notes": ["Our DFT code projects the states on free atoms' orbitals, made orthogonal by Löwdin's method, and our own script averages over energy, so counts and shares are approximate.", "A shell's centre is the mean energy of the middle 80% of its filled states, over all its element's atoms, and its marks are the means around their 10% and 90% points. Its count includes its share of the bonds, so a formally empty shell has one too.", "Energies are from the Fermi level, and states are counted down to −12 eV, or −17 for Sn 5s, Sn 5p and Si 3p. A shell may have gaps between its marks, so its centre is a mean and needn't be a level. Weight in a distant band can pull a mark far out, and the centre too.", "Densities of states are of both spins, and are converged to about 5%, except beside narrow peaks and in dips. Those at the Fermi level are averaged over about 0.1 eV, so beside a steep edge they take in its tail.", "The rest of the states lies in shells that aren't named, such as most elements' outer s, or in no orbital, as between the atoms. Most metals' empty p shells aren't projected on, so their neighbours' counts and shares take in part of that weight.", "The empty d shell of Sr is projected on for the shares, and not for the counts.", "The d shell of Sr is wide enough to take in part of the neighbours' states, so its weight at the Fermi level can be too high.", "These states are calculated without spin–orbit coupling, which would split Sn 5p."], "values": {"filled_shells": {"Pd 4d": {"electrons_per_atom": 9.3, "centre_eV": -3.69, "lower_mark_eV": -5.2, "upper_mark_eV": -2.1}, "Sn 5s": {"electrons_per_atom": 1.5, "centre_eV": -7.62, "lower_mark_eV": -10.1, "upper_mark_eV": -1.8}, "Sn 5p": {"electrons_per_atom": 2.8, "centre_eV": -3.19, "lower_mark_eV": -7.1, "upper_mark_eV": -0.5}, "Si 3p": {"electrons_per_atom": 3.0, "centre_eV": -3.09, "lower_mark_eV": -5.5, "upper_mark_eV": -0.4}}, "states_at_the_fermi_level_per_eV_per_atom": 0.44, "mean_states_per_eV_per_atom_in_ranges_from_the_fermi_level": {"−1.5 to 0 eV": 0.48, "−0.3 to 0 eV": 0.48, "0 to 0.3 eV": 0.4, "0 to 1.5 eV": 0.39}, "shares_at_the_fermi_level_percent": {"Si 3p": 36, "Pd 4d": 24, "Sr 4d": 19, "Sn 5p": 9, "Sn 5s": 1, "the rest": 11}, "states_at_the_fermi_level_per_eV_per_atom_of_its_element": {"Sr 4d": 0.41, "Pd 4d": 0.26, "Sn 5s": 0.061, "Sn 5p": 0.38, "Si 3p": 0.53}}, "structure": {"cell": {"a": 4.348, "c": 10.37}, "sites": [["Sr", "2g", 0, 0.5, 0.2439], ["Pd", "1a", 0, 0, 0], ["Pd", "1b", 0.5, 0.5, 0], ["Pd", "2g", 0, 0.5, 0.6468], ["Sn", "1c", 0.5, 0.5, 0.5], ["Si", "1d", 0, 0, 0.5], ["Si", "2g", 0, 0.5, 0.885]], "relaxed_in": "r²SCAN", "starting_structure": "a calculated one from the Alexandria database"}, "ground_state": {"method": "r²SCAN", "program": "our DFT code", "energy_above_hull_meV_per_atom": 45, "magnetic_order": "none"}, "notes_on_the_results": {"notes": ["Within 1.5 eV of the Fermi level the density of states, per eV and atom and averaged over about 0.1 eV, is highest (0.61) at −0.75 eV. Within 1.5 eV of the Fermi level it is lowest (0.30) at the upper end of that range."]}, "run_times": {"this_property": ["Our DFT code, r²SCAN single point with density of states, 2 runs (10 atoms, 256 k-points, 1,575-point k-mesh for the density of states): 27 to 30 s each on 16 vCPUs (AMD EPYC).", "Of these, the runs added for the analysis of the shells (methods run: r²SCAN) used 7.2 vCPU-minutes.", "Of these, the runs added for the analysis of the Fermi level (methods run: r²SCAN) used 8.0 vCPU-minutes.", "A calculation may also rest on runs that weren't added for it."]}}